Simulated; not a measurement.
{"material": "amorphous Ca₀.₇Si₀.₃O₁.₁₁N₀.₁₂ on InP", "family": "amorphous insulators on silicon, germanium and other cubic channels", "design": {"channel": "InP", "host": "Ca", "guest": "Si", "share": 0.3, "nitrogen": 0.1}, "what": "one cell of amorphous Ca₀.₇Si₀.₃O₁.₁₁N₀.₁₂", "formula": "Ca35N6O56Si15", "method": "Quenched from the melt with the learned potential PET-MAD, which also gave the vibrations, and relaxed with its cell in r²SCAN (our DFT code). The gap with vibrations is from one snapshot, so its difference from the gap at rest is noisy. A gap is at Γ. It passes over one filled level for every 20 anions, and up to as many empty ones that are spread over fewer than ten atoms. Our DFT code is version 0.2.0, and VASP is version 6.6.1, in our patched build r10. PET-MAD gives forces in two ways, as the gradient of its energy and by a quicker direct prediction, which needn't agree with it. This cell was quenched with the gradient, and the glasses in the method's own check against measurements with the direct forces. The optical permittivity is from r²SCAN in VASP.", "check_against_measurements": {"summary": "This method failed its check, against internal photoemission from one group on 12 channels and photoemission from seven groups on silicon. Between channels, a change in the insulator's conduction edge over the channel's valence edge was 0.68 eV off (root mean square), where 0.5 was allowed and predicting no change gives 0.70. A change of insulator was 0.69 eV off for electrons, against 0.64, and 0.87 for holes, against 0.92. Without silica, both were about twice as far off as predicting no change. Against internal photoemission, the conduction edges of insulators other than silica lay 0.5 eV too low on silicon, on average, and 0.5 eV too high on germanium. Barriers for holes were 0.7 eV too high on average, and Al₂O₃'s and HfO₂'s on silicon 0.9 to 2.3 eV too high. Nine of the alloy channels weren't compared, SiGe among them. The channel's gap, which the barrier for electrons subtracts, is unchecked, as are the density, the permittivity and the bonds.", "properties": {}}, "caveats": ["By our own rule, a cell is partly crystallised if its cations' strongest Bragg peak is over half a perfect crystal's. Glassy ones have 0.15 to 0.4 of it, and some lie between.", "The hybrid's gaps of these glasses can miss those of real films by about 2 eV either way. Silica's is 9.9 eV against a measured 8.9 (Afanas'ev and Stesmans, 2000)."], "quench_ps": 13.8, "partly_crystallised": false, "density_g_cm3": 2.851, "optical_permittivity_zz": 2.993, "gap_ev": {"r2scan": 3.091, "hse06": 3.948, "dielectric_dependent_pbe0": 5.345, "dielectric_dependent_pbe0_with_vibrations": 5.114}, "cations": {"Ca": {"anions_around": 5.771, "median_bond_angstrom": 2.392}, "Si": {"anions_around": 4.0, "median_bond_angstrom": 1.648}}, "largest_force_left_ev_angstrom": 0.06, "structure_from_learned_potential": {"lattice_angstrom": [[11.821, 0.0, 0.0], [0.0, 11.821, 0.0], [0.0, 0.0, 11.821]], "sites_fractional": [["Si", 0.7585, 0.1552, 0.1384], ["Ca", 0.9494, 0.7306, 0.6541], ["Ca", 0.3176, 0.3261, 0.9227], ["Ca", 0.2504, 0.0318, 0.7985], ["Ca", 0.1, 0.3509, 0.3928], ["O", 0.0386, 0.574, 0.6082], ["O", 0.6913, 0.2395, 0.2228], ["O", 0.5224, 0.389, 0.289], ["Ca", 0.2677, 0.583, 0.0193], ["N", 0.7926, 0.7119, 0.4905], ["O", 0.0564, 0.5462, 0.3857], ["Si", 0.483, 0.226, 0.7593], ["Ca", 0.7156, 0.2954, 0.8425], ["O", 0.1783, 0.0172, 0.6147], ["O", 0.308, 0.5282, 0.265], ["O", 0.3533, 0.9121, 0.4537], ["O", 0.2983, 0.8209, 0.2488], ["O", 0.5012, 0.9027, 0.2871], ["O", 0.6404, 0.979, 0.4919], ["Ca", 0.7997, 0.5601, 0.8762], ["Ca", 0.5169, 0.5678, 0.9319], ["Ca", 0.7379, 0.3775, 0.3613], ["Ca", 0.9261, 0.1368, 0.3518], ["Ca", 0.946, 0.3538, 0.173], ["O", 0.642, 0.4631, 0.8286], ["O", 0.9469, 0.6961, 0.919], ["Si", 0.012, 0.8924, 0.3768], ["O", 0.8214, 0.1166, 0.7591], ["Si", 0.9411, 0.0497, 0.7018], ["Ca", 0.6247, 0.7673, 0.3988], ["O", 0.6015, 0.254, 0.6917], ["Ca", 0.3097, 0.2842, 0.5739], ["O", 0.3385, 0.8592, 0.7273], ["O", 0.1385, 0.2855, 0.222], ["O", 0.6751, 0.6748, 0.2389], ["O", 0.5942, 0.6317, 0.5849], ["Ca", 0.103, 0.1497, 0.0971], ["N", 0.8749, 0.9163, 0.714], ["Si", 0.0238, 0.4064, 0.9239], ["O", 0.4604, 0.3861, 0.5033], ["Ca", 0.6039, 0.0526, 0.9593], ["O", 0.8124, 0.4988, 0.2312], ["Ca", 0.1814, 0.6634, 0.2829], ["Ca", 0.4856, 0.947, 0.6303], ["Si", 0.5024, 0.3063, 0.3995], ["O", 0.4291, 0.0024, 0.0049], ["O", 0.0368, 0.0588, 0.7996], ["N", 0.157, 0.4454, 0.8996], ["Ca", 0.8652, 0.9287, 0.1413], ["Ca", 0.57, 0.4466, 0.6515], ["O", 0.005, 0.2867, 0.9911], ["O", 0.4143, 0.2012, 0.1153], ["O", 0.8861, 0.9417, 0.345], ["O", 0.8723, 0.6785, 0.1274], ["O", 0.3977, 0.3353, 0.7449], ["Ca", 0.9149, 0.1217, 0.949], ["Si", 0.731, 0.6137, 0.5733], ["O", 0.1017, 0.6697, 0.0919], ["O", 0.2137, 0.6666, 0.482], ["O", 0.3178, 0.6543, 0.8385], ["O", 0.639, 0.9826, 0.7542], ["O", 0.4166, 0.4402, 0.0417], ["N", 0.2107, 0.4459, 0.54], ["O", 0.445, 0.7104, 0.3777], ["Si", 0.3455, 0.0976, 0.0577], ["Si", 0.3947, 0.8351, 0.3468], ["O", 0.261, 0.0411, 0.1543], ["Ca", 0.1898, 0.5427, 0.7382], ["Ca", 0.6922, 0.1385, 0.583], ["Ca", 0.0216, 0.8689, 0.8762], ["O", 0.6893, 0.0318, 0.1477], ["O", 0.6163, 0.2368, 0.4373], ["O", 0.9149, 0.3173, 0.3755], ["Si", 0.0974, 0.0809, 0.5275], ["O", 0.0197, 0.9666, 0.0382], ["O", 0.6864, 0.5582, 0.0452], ["Ca", 0.1618, 0.871, 0.1118], ["Ca", 0.5907, 0.0708, 0.3198], ["Ca", 0.2101, 0.8355, 0.5683], ["Si", 0.1301, 0.5575, 0.5048], ["O", 0.9621, 0.5002, 0.0236], ["O", 0.7441, 0.4757, 0.534], ["O", 0.2583, 0.146, 0.9602], ["Si", 0.7691, 0.9761, 0.792], ["N", 0.8977, 0.1404, 0.1584], ["O", 0.2214, 0.8536, 0.9193], ["O", 0.8062, 0.6072, 0.6932], ["O", 0.1641, 0.1895, 0.4777], ["O", 0.4161, 0.1175, 0.7043], ["O", 0.5217, 0.2168, 0.891], ["Ca", 0.277, 0.0746, 0.3451], ["Ca", 0.4427, 0.8502, 0.1105], ["Ca", 0.9064, 0.443, 0.6321], ["Ca", 0.9012, 0.6478, 0.3454], ["O", 0.7287, 0.2047, 0.0083], ["O", 0.093, 0.0084, 0.3968], ["O", 0.0488, 0.8144, 0.2727], ["O", 0.4345, 0.6791, 0.0604], ["N", 0.9591, 0.095, 0.5674], ["O", 0.7845, 0.9657, 0.9268], ["Ca", 0.8147, 0.9021, 0.5204], ["Ca", 0.3221, 0.3481, 0.2124], ["O", 0.0145, 0.8306, 0.4979], ["O", 0.9227, 0.4099, 0.8233], ["Ca", 0.5634, 0.3169, 0.0899], ["Si", 0.9792, 0.6396, 0.0387], ["Ca", 0.4837, 0.5782, 0.2079], ["Ca", 0.3697, 0.5484, 0.4514], ["Si", 0.7536, 0.5989, 0.1565], ["Si", 0.262, 0.7775, 0.8105], ["O", 0.1424, 0.7541, 0.7389], ["O", 0.4023, 0.214, 0.3738]]}, "structure_after_r2scan": {"lattice_angstrom": [[11.551, -0.002, -0.332], [-0.002, 11.905, 0.08], [-0.332, 0.08, 11.887]], "sites_fractional": [["Si", 0.7619, 0.1478, 0.1327], ["Ca", 0.9313, 0.7261, 0.6608], ["Ca", 0.3093, 0.3263, 0.916], ["Ca", 0.2654, 0.0285, 0.8089], ["Ca", 0.1092, 0.3561, 0.3781], ["O", 0.0346, 0.5837, 0.6043], ["O", 0.7012, 0.2474, 0.2033], ["O", 0.5262, 0.4055, 0.3162], ["Ca", 0.269, 0.5721, 0.0365], ["N", 0.764, 0.7312, 0.5095], ["O", 0.0491, 0.5479, 0.387], ["Si", 0.4838, 0.221, 0.7635], ["Ca", 0.7473, 0.2917, 0.8412], ["O", 0.1842, 0.0145, 0.6196], ["O", 0.304, 0.5259, 0.2606], ["O", 0.3514, 0.9034, 0.4559], ["O", 0.29, 0.806, 0.2521], ["O", 0.4831, 0.9171, 0.2779], ["O", 0.6362, 0.9924, 0.4761], ["Ca", 0.7905, 0.5598, 0.8737], ["Ca", 0.5099, 0.5766, 0.9448], ["Ca", 0.7361, 0.3818, 0.3451], ["Ca", 0.9196, 0.1381, 0.3526], ["Ca", 0.9063, 0.3506, 0.1558], ["O", 0.6366, 0.4409, 0.8664], ["O", 0.9486, 0.691, 0.9039], ["Si", 0.0027, 0.8908, 0.3791], ["O", 0.8279, 0.1126, 0.7617], ["Si", 0.9489, 0.0484, 0.7067], ["Ca", 0.6388, 0.8172, 0.3678], ["O", 0.6062, 0.2532, 0.7059], ["Ca", 0.3028, 0.2831, 0.5813], ["O", 0.3482, 0.8565, 0.7369], ["O", 0.1817, 0.2517, 0.2411], ["O", 0.7075, 0.7055, 0.2366], ["O", 0.5752, 0.5901, 0.5757], ["Ca", 0.1073, 0.1527, 0.103], ["N", 0.8827, 0.9155, 0.7201], ["Si", 0.0187, 0.406, 0.9229], ["O", 0.4599, 0.3768, 0.523], ["Ca", 0.6029, 0.0413, 0.957], ["O", 0.7936, 0.5069, 0.2091], ["Ca", 0.1693, 0.6583, 0.2846], ["Ca", 0.4766, 0.9478, 0.6167], ["Si", 0.5102, 0.3126, 0.4179], ["O", 0.4229, 0.0011, 0.9941], ["O", 0.0507, 0.0573, 0.8051], ["N", 0.1527, 0.447, 0.9009], ["Ca", 0.8665, 0.917, 0.1449], ["Ca", 0.5532, 0.4408, 0.686], ["O", 0.9975, 0.288, 0.9924], ["O", 0.4381, 0.183, 0.1284], ["O", 0.8722, 0.9404, 0.3477], ["O", 0.8873, 0.6858, 0.1158], ["O", 0.3975, 0.3319, 0.7493], ["Ca", 0.9203, 0.1065, 0.9527], ["Si", 0.713, 0.6109, 0.5626], ["O", 0.1082, 0.6696, 0.0848], ["O", 0.2186, 0.6642, 0.4843], ["O", 0.332, 0.6496, 0.8445], ["O", 0.6421, 0.9812, 0.734], ["O", 0.4161, 0.4308, 0.0415], ["N", 0.206, 0.4465, 0.5489], ["O", 0.4649, 0.7203, 0.3762], ["Si", 0.3519, 0.0946, 0.0616], ["Si", 0.3921, 0.8368, 0.346], ["O", 0.2688, 0.0299, 0.1513], ["Ca", 0.1878, 0.5486, 0.7428], ["Ca", 0.6836, 0.1355, 0.5882], ["Ca", 0.0333, 0.8633, 0.8748], ["O", 0.6855, 0.0316, 0.1467], ["O", 0.6345, 0.2494, 0.444], ["O", 0.922, 0.3203, 0.3451], ["Si", 0.0972, 0.0785, 0.5314], ["O", 0.0159, 0.9588, 0.0343], ["O", 0.6866, 0.6117, 0.027], ["Ca", 0.1543, 0.8668, 0.1206], ["Ca", 0.5696, 0.0931, 0.2998], ["Ca", 0.2063, 0.8317, 0.571], ["Si", 0.1284, 0.5594, 0.5066], ["O", 0.9565, 0.5005, 0.0166], ["O", 0.7713, 0.505, 0.4891], ["O", 0.2582, 0.1541, 0.97], ["Si", 0.7719, 0.9734, 0.7884], ["N", 0.9042, 0.1309, 0.1581], ["O", 0.2378, 0.8441, 0.9296], ["O", 0.7857, 0.5838, 0.6872], ["O", 0.1559, 0.1907, 0.4809], ["O", 0.4163, 0.1185, 0.6979], ["O", 0.5104, 0.2025, 0.8964], ["Ca", 0.2651, 0.0989, 0.3371], ["Ca", 0.4125, 0.8491, 0.1024], ["Ca", 0.909, 0.4457, 0.6241], ["Ca", 0.8699, 0.6341, 0.3745], ["O", 0.7354, 0.1927, 0.9989], ["O", 0.0863, 0.0061, 0.4044], ["O", 0.0403, 0.8242, 0.2711], ["O", 0.4326, 0.6742, 0.0763], ["N", 0.9577, 0.0928, 0.5719], ["O", 0.7788, 0.9586, 0.9229], ["Ca", 0.8126, 0.9144, 0.5268], ["Ca", 0.3493, 0.3458, 0.2139], ["O", 0.0066, 0.8228, 0.4976], ["O", 0.9147, 0.4069, 0.8178], ["Ca", 0.5696, 0.3107, 0.0483], ["Si", 0.9826, 0.6391, 0.0277], ["Ca", 0.4881, 0.5873, 0.2304], ["Ca", 0.3883, 0.5562, 0.4671], ["Si", 0.7607, 0.625, 0.1435], ["Si", 0.274, 0.7737, 0.8183], ["O", 0.1488, 0.7521, 0.7449], ["O", 0.4167, 0.2156, 0.3766]]}, "run_times": ["r²SCAN and HSE06 on the channel's crystal in our DFT code (8 atoms): 28 s on 16 vCPUs (AMD EPYC).", "melt and quench of the insulator on the channel with PET-MAD, 10 runs (256 atoms): 764 to 1,571 s each on 16 vCPUs (AMD EPYC, Intel Xeon).", "r²SCAN relaxation of the stack in our DFT code, 10 runs (256 atoms): 234 to 544 s each on 16 vCPUs (AMD EPYC, Intel Xeon).", "melt, quench and vibrations of the glass with PET-MAD, on its energy's gradient, 6 runs (112 atoms): 4,088 to 4,231 s each on 4 vCPUs (AMD EPYC).", "r²SCAN relaxation of the glass in our DFT code, 6 runs (112 atoms): 203 to 753 s each on 16 vCPUs (AMD EPYC, Intel Xeon).", "levels of the glass in our DFT code, once with HSE06 and twice with dielectric-dependent PBE0, 6 runs (112 atoms): 311 to 1,165 s each on 16 vCPUs (AMD EPYC, Intel Xeon)."]}